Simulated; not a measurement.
{"material": "amorphous Ta₅₈Pb₃₆Nb₆ oxide", "nominal_atomic_percent": {"Nb": 2.03, "O": 66.22, "Pb": 12.16, "Ta": 19.59}, "how_its_cells_were_made": "The learned potential PET-MAD-S 1.6 cooled 6 melts of about 102 atoms (starting temperature 4200 to 4500 K) at 91 to 99 K/ps, with its pressure corrected to DFT's, to 45% of their starting temperature, and then to 300 K in a few ps. VASP, in r²SCAN+rVV10 without spin, then relaxed each glass's atoms and volume at 0 K. Springs kept the hot anions from pairing. So fast a quench leaves more disorder than a real glass has, and the composition may really crystallise or unmix.", "cell": "Number 3 of 6. One cell's values scatter about the glass's.", "atoms_in_the_cell": {"Nb": 2, "O": 67, "Pb": 12, "Ta": 20}, "structure": {"method": "A learned potential's quench, last relaxed in r²SCAN+rVV10 by our DFT code.", "cubic_cell_side_angstrom": 11.56, "positions_angstrom": {"Nb": [[6.05, 1.99, 7.42], [6.54, 3.02, 11.14]], "O": [[8.73, 6.1, 9.01], [3.58, 2.68, 2.78], [11.55, 1.64, 9.37], [5.18, 1.17, 5.91], [6.45, 3.63, 6.7], [6.69, 3.27, 1.98], [8.26, 10.68, 5.43], [10.54, 10.64, 9.3], [1.79, 0.64, 7.92], [4.85, 5.29, 2.37], [3.56, 5.22, 11.17], [9.79, 2.56, 5.65], [7.53, 0.84, 7.46], [9.43, 10.42, 0.15], [1.75, 0.65, 5.18], [10.97, 7.77, 9.21], [10.97, 2.61, 0.16], [0.6, 9.92, 2.3], [3.49, 7.67, 8.42], [7.22, 5.27, 3.98], [10.51, 4.8, 10.55], [6.9, 1.2, 0.35], [10.7, 0.18, 4.11], [2.96, 10.17, 3.78], [8.58, 5.36, 1.41], [10.06, 0.34, 7.02], [6.47, 9.72, 0.75], [10.6, 6.15, 6.89], [0.97, 3.65, 3.94], [9.01, 1.26, 9.67], [6.08, 4.77, 0.11], [9.29, 2.6, 2.28], [8.51, 3.32, 11.16], [11.23, 4.9, 1.98], [8.61, 8.38, 10.44], [6.02, 9.36, 6.72], [1.02, 5.86, 8.89], [0.53, 9.27, 5.04], [6.37, 2.78, 9.34], [7.37, 10.86, 9.77], [6.09, 7.61, 9.37], [8.27, 11.52, 2.03], [3.64, 10.68, 6.58], [1.59, 7.13, 1.96], [5.62, 0.67, 2.81], [3.01, 2.65, 5.64], [11.5, 6.5, 4.2], [0.53, 10.12, 11.16], [6.98, 8.56, 4.19], [7.77, 1.53, 4.36], [8.5, 9.42, 7.91], [1.82, 7.77, 10.74], [9.55, 8.26, 5.45], [6.62, 7.15, 1.73], [11.01, 8.0, 0.5], [3.12, 9.46, 0.92], [4.28, 1.65, 8.19], [4.64, 2.59, 0.15], [1.25, 7.6, 6.86], [10.29, 3.8, 8.3], [2.22, 0.49, 10.71], [2.27, 4.51, 1.74], [1.6, 9.72, 8.77], [1.51, 0.84, 2.7], [4.47, 5.9, 6.47], [7.61, 7.18, 6.91], [2.66, 5.83, 4.3]], "Pb": [[4.72, 9.79, 8.45], [0.1, 2.58, 6.85], [8.42, 4.73, 5.91], [8.25, 8.54, 2.35], [5.2, 10.66, 4.57], [3.51, 0.4, 1.15], [10.71, 0.51, 1.65], [1.25, 5.53, 11.34], [3.4, 7.59, 5.61], [4.78, 5.68, 8.63], [4.75, 4.34, 4.91], [5.04, 7.9, 0.26]], "Ta": [[9.85, 3.96, 1.18], [8.89, 11.31, 8.45], [10.64, 5.73, 8.79], [0.99, 11.46, 9.55], [7.61, 10.98, 0.07], [3.23, 0.93, 6.72], [10.15, 2.76, 10.0], [2.17, 2.26, 3.89], [1.66, 7.84, 8.79], [11.26, 7.58, 5.66], [4.05, 4.19, 1.06], [7.22, 1.49, 2.57], [1.24, 10.67, 3.99], [1.29, 5.54, 3.08], [7.67, 8.89, 5.88], [6.84, 5.3, 2.19], [10.41, 9.02, 10.66], [7.84, 7.73, 8.78], [9.33, 0.73, 5.23], [1.4, 8.79, 0.93]]}}, "density": {"method": "The volume that VASP's r²SCAN+rVV10 gave after the learned potential's quench.", "known_error": "It was 4% from the measured density (root mean square) in 45 oxide glasses and dense films.", "g_per_cm3": 7.92}, "thermal_conductivity": {"method": "Calculated by the harmonic theory of Allen and Feldman, in r²SCAN+rVV10 without spin, by our plane-wave PAW DFT code. That relaxed the cell's atoms again at its volume, to 0.003 eV/Å, and found its force constants by perturbation theory, at 500 eV and Γ. They were interpolated to 4×4×4 wavevectors, with the long-ranged forces of the Born charges. A mode's diffusivity sums its couplings to the others by the heat flux, and we gave that sum's delta function a Gaussian's standard deviation of 0.91 meV, which is four spacings of the lower half of the modes. The modes have Bose–Einstein statistics, and the structure is frozen at every temperature. Anharmonicity, the long free paths of sound waves, any electrons' heat and a film's interfaces are left out.", "known_error": "It usually reads low, and it failed its check on films. For about 55 bulk oxide glasses at room temperature, it gave a median 0.8 of the measured value, and 0.65 to 1.1 for eight in ten. About a quarter of those were measured as diffusivities, which we multiplied by our own heat capacities. For 19 oxide and nitride films the median was 0.8 too, but that range was 0.5 to 1.6, and it predicted the changes between one laboratory's films no better than assuming none. In–Zn and In–Ga–Zn oxides read 0.45 to 0.75, and no oxide of Hf or Zr could be checked. Other temperatures are nearly unchecked, and the cold values can be much lower still, as Si₃N₄'s was at 100 K.", "at_300_k_w_per_m_k": 0.551, "along_x_y_and_z_at_300_k_w_per_m_k": [0.535, 0.558, 0.559], "by_temperature_w_per_m_k": {"100 K": 0.295, "150 K": 0.392, "200 K": 0.462, "250 K": 0.514, "300 K": 0.551, "400 K": 0.598, "500 K": 0.626, "600 K": 0.642}}, "dielectric_response": {"method": "Perturbation theory in r²SCAN+rVV10 by our DFT code, on a shifted 2×2×2 mesh, with the ions' part from the harmonic modes at Γ. One soft mode can dominate that part in a cell.", "known_error": "These weren't themselves checked against measurements. In 356 oxide cells both constants were a median 2% above those of a method in VASP, whose static constant erred by about 25% against measured oxides. That one was 1.6 to 1.8 times too high for five of nine films with much La or Zr, and only 0.4 to 0.6 of the four highest measured constants, those of Nb₂O₅, SrTa₂O₆, LaLuO₃ and a bismuth borate.", "electronic_dielectric_constant": 4.54, "static_dielectric_constant": 30.1, "mean_born_charges_e": {"Nb": 5.9, "O": -2.59, "Pb": 3.26, "Ta": 6.13}}, "run_times": ["r²SCAN+rVV10 relaxation, perturbation theory with a field and Allen–Feldman sums in our DFT code (101 atoms): 556 s on 16 vCPUs (AMD EPYC)."]}